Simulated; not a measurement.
{"formula": "Ag3MnO4", "space_group": "C2/c", "property": "magnetic ground state among collinear orders", "method": {"name": "r²SCAN+U (U = 1.7 eV on Mn)", "program": "dft", "known_error": "On oxides and halides with a U in our tests, it told rightly whether a magnet has a net moment or is an antiferromagnet in 158 of 184, missed measured ordered moments by 0.3 μB on average, and gave an order to 10 of 11 that really have none. Its competing phases and elements may have used any of our builds. Put on one zero, their energies agreed within 0.13 meV per atom in nine of ten, but about one magnetic run in fifty ended in another state."}, "notes": ["The moments are spins alone, and a site's is that within a sphere whose radius is about 0.4 of its atom's shortest bond.", "In our tests on oxides, the gap in r²SCAN with a U missed measured ones by 0.5 eV on average, and was about as often too wide as too narrow."], "caution": "Some of these results are doubtful; see the notes after them.", "structure": {"cell": {"a": 10.216, "b": 4.908, "c": 10.24, "beta": 117.31}, "sites": [["Ag", "4a", 0, 0, 0], ["Ag", "8f", 0.2339, 0.451, 0.0924], ["Mn", "4e", 0, 0.5231, 0.25], ["O", "8f", 0.0889, 0.3128, 0.399], ["O", "8f", 0.1236, 0.2866, 0.72]], "relaxed_in": "r²SCAN+U (U = 1.7 eV on Mn)", "starting_structure": "a guess, made by putting other elements into another crystal's structure, and relaxing or resizing it with learned potentials"}, "values": {"magnetic_order": "ferromagnetic", "kind_of_order_is_decided_in_this_method": false, "net_moment_μB_per_formula_unit": 2.0, "magnetisation_T": 0.2, "site_moments_μB": {"Mn": 1.67}, "list_of_orders": [{"order": "spins opposed in all of the Mn–Mn pairs at 4.91 Å, half at 5.13 Å and all at 5.77 Å", "energy_meV_per_magnetic_atom": 0.0}, {"order": "parallel spins", "energy_meV_per_magnetic_atom": 0}, {"order": "spins opposed in all of the Mn–Mn pairs at 4.91 Å, none at 5.13 Å and half at 5.77 Å", "energy_meV_per_magnetic_atom": 0.1}, {"order": "spins opposed in all of the Mn–Mn pairs at 4.91 Å, all at 5.13 Å and half at 5.77 Å", "energy_meV_per_magnetic_atom": 1.9}]}, "ground_state": {"method": "r²SCAN+U", "program": "dft", "energy_above_hull_meV_per_atom": 128}, "notes_on_the_results": {"notes": ["By their coarse meshes of k-points, the list's energies can be several meV off.", "The magnetic order is undecided, since the lowest states are too close to rank with confidence. One of them has opposed spins and no net moment, and the values are for another.", "This is the lowest state found from 17 collinear starts. The list's distances and energies, per Mn, are from rougher runs with fewer k-points, on the structure relaxed from parallel spins. With the full k-points, and relaxed only where that promised a gain, the best other state lies within 0.1 meV per Mn of it. The gap depends on the order: in r²SCAN+U and on the same k-points, another state, with opposed spins and no net moment, has a gap that is 0.36 eV wider. In the rougher runs, an opposed order at +1.9 meV per Mn has a gap in r²SCAN+U that is 0.50 eV wider than parallel spins'. The list leaves out further states, from +2.1 up.", "The electrons with a U may settle in several states, and this is the lowest that a search found in this cell."]}}